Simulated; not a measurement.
{"formula": "HfNI", "space_group": "Pmmn", "property": "effective masses", "method": {"name": "r²SCAN+rVV10 without spin–orbit coupling or phonons, as the bare bands' conductivity masses, averaged over each edge's carriers at 300 K", "program": "The DFT code and BoltzTraP2 26.3.1", "known_error": "In our tests against HSE06 with spin–orbit coupling, r²SCAN's mean masses were 8% off for the electrons of 12 semiconductors and 13% off for the holes of nine, which were mostly too light."}, "notes": ["The layers lie in the ab plane.", "A carrier's mass is the harmonic mean over directions.", "The distance to the next band is the least at one k-point, among the states within 0.1 eV of the edge.", "Spin–orbit coupling on its heavy atoms can change the masses markedly.", "Values are capped at 50 mₑ. A heavier mass is only rough, and the interpolation's noise can make it far too light.", "The remaining notes are on the crystal's structure and ground state.", "The gap in r²SCAN+rVV10 is typically 20 to 30% too narrow, by our tests."], "caution": "The crystal's structure or ground state is in some doubt; see the notes after the results.", "structure": {"origin_choice": 2, "cell": {"a": 3.699, "b": 4.093, "c": 9.407}, "sites": [["Hf", "2a", 0.25, 0.25, 0.0886], ["N", "2b", 0.25, 0.75, 0.0273], ["I", "2b", 0.25, 0.75, 0.6688]], "relaxed_in": "r²SCAN+rVV10", "starting_structure": "a calculated one from the Open Quantum Materials Database"}, "values": {"electron_mass_mₑ": 0.45, "electron_masses_by_direction_mₑ": {"along b": 0.29, "along a": 0.31, "along c": "over 50"}, "electron_mass_within_layers_mₑ": 0.3, "electron_density_of_states_mass_mₑ": 1.2, "effective_density_of_conduction_states_at_300_K_per_cm3": 3.4e+19, "conduction_bottom_at": "Γ", "distance_to_the_next_conduction_band_eV": 1.53, "hole_mass_mₑ": 0.42, "hole_masses_by_direction_mₑ": {"along a": 0.17, "along c": 1.3, "along b": 1.7}, "hole_mass_within_layers_mₑ": 0.31, "hole_density_of_states_mass_mₑ": 0.66, "effective_density_of_valence_states_at_300_K_per_cm3": 1.4e+19, "valence_top_at": "Γ", "distance_to_the_next_valence_band_eV": 0.19}, "ground_state": {"method": "r²SCAN+rVV10", "program": "dft", "energy_above_hull_meV_per_atom": 0, "magnetic_order": "none"}, "notes_on_the_results": {"notes": ["Electrons, whose edge lies at Γ: 0.29 mₑ along b, 0.31 along a and 30000 along c, with a harmonic mean of 0.45. Within the layers the mass runs from 0.29 mₑ along b to 0.31 along a, with a harmonic mean of 0.30. Their density-of-states mass, with all bands and valleys, is 1.22 mₑ. At the edge's own wavevector, the next band lies 1.67 eV higher. Among the states within 0.1 eV of the edge, that vertical distance falls to about 1.53 eV.", "The remaining notes are on the crystal's structure and ground state.", "Learned potentials relaxed some other structures of this formula and put them higher, and DFT didn't calculate them, so one may still be lower."]}, "run_times": {"this_property": ["r²SCAN+rVV10 single point with band energies, 2 runs (6 atoms, 60 k-points): 9 s (bands at 72 k-points) and 9 s (bands at 1 k-point) on 4 vCPUs (Intel Xeon).", "r²SCAN+rVV10 single point with band energies, 5 runs (6 atoms, 60 k-points): from 4 s (bands at 195 k-points) to 9 s (bands at 320 k-points) on 16 vCPUs, summing to 38 s.", "BoltzTraP2, band interpolation and Boltzmann transport (6 atoms, 4 bands, 733 irreducible k-points): 31 s on 4 vCPUs (AMD EPYC).", "Together these used 13 vCPU-minutes."]}}